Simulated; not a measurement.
{"formula": "La3FeO7", "space_group": "Cmcm", "property": "Bader charges", "method": {"name": "r²SCAN+U (U = 2.5 eV on Fe), with Bader's analysis of the density", "program": "our DFT code", "known_error": "In our tests on over 100 crystals, our DFT code's and VASP's mean charges of an element differed by 0.01 e in the median, and by about 0.3 e at most, in perchlorates, where our DFT code's match a calculation with all the electrons."}, "notes": ["Sites are numbered by element in the order of the structure's list, and are given only where an element's atoms differ by 0.05 e or more.", "A Bader charge is not an oxidation state: in a salt it's usually smaller, and in an alloy it also counts how the atoms share the space.", "Our own script averages the atoms' charges, and gives any maximum of the density on a bond between two like atoms of a non-metal or metalloid to those atoms.", "Electrons between the atoms, as in an electride, count as an atom's unless the density has a maximum there.", "The remaining notes are on the crystal's structure and ground state.", "r²SCAN+U can choose the wrong magnetic order, or give one to a crystal that really has none."], "caution": "The crystal's structure or ground state is in some doubt; see the notes after the results.", "structure": {"cell": {"a": 11.216, "b": 7.284, "c": 7.57}, "sites": [["La", "4a", 0, 0, 0], ["La", "8g", 0.2144, 0.3305, 0.25], ["Fe", "4b", 0, 0.5, 0], ["O", "4c", 0, 0.4233, 0.25], ["O", "8g", 0.1303, 0.0363, 0.25], ["O", "16h", 0.1192, 0.3244, 0.5403]], "relaxed_in": "r²SCAN+U (U = 2.5 eV on Fe)", "starting_structure": "a guess, made by putting other elements into another crystal's structure, and relaxing or resizing it with learned potentials"}, "values": {"mean_charges_e": {"La": 2.15, "Fe": 1.96, "O": -1.2}, "charges_of_unlike_sites_e": {"O1": -1.06, "O2": -1.35, "O3": -1.16}, "mean_basin_volumes_Å3": {"La": 18.0, "Fe": 6.6, "O": 13.4}}, "ground_state": {"method": "r²SCAN+U", "program": "our DFT code", "energy_above_hull_meV_per_atom": 99, "magnetic_order": "ferromagnetic", "kind_of_order_is_decided_in_this_method": false}, "notes_on_the_results": {"notes": ["The remaining notes are on the crystal's structure and ground state.", "The magnetic order is undecided, since the lowest states are too close to rank with confidence.", "The crystal comes out as a metal with its U, which suits insulators: a U favours moments, and an order of charges or orbitals that would open a gap can be missed."]}, "run_times": {"this_property": ["Our DFT code, r²SCAN+U single point with Bader charges (22 atoms, 384 k-points, spin-polarised): 1.7 min on 16 vCPUs (AMD EPYC)."]}}